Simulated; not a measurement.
{"formula": "YCr2C2", "space_group": "Fddd", "property": "relaxed structure and formation energy", "method": {"name": "r²SCAN", "program": "dft", "known_error": "On magnetic metals in our tests, it missed measured formation enthalpies by 0.08 eV per atom and volumes by 2% on average. Its competing phases and elements may have used any of our builds. Put on one zero, their energies agreed within 0.13 meV per atom in nine of ten, but about one magnetic run in fifty ended in another state."}, "notes": ["A learned potential took the relaxation's first steps, and DFT finished it. No distortion of lower symmetry was looked for, except any that an order of spins or orbitals brings, so the crystal may be unstable against one.", "The hull is built from a list of measured and predicted phases of these elements, in the same method. Most of those were relaxed by a learned potential and then loosely by DFT, which in a few left the potential's cell as it was.", "In our tests the cohesive energies of 22 transition metals missed by 0.4 eV per atom on average, and a compound carries its elements' errors in proportion.", "The states at the Fermi level are averaged over about 0.1 eV.", "The formation energy is relative to hcp Y (ferromagnetic in r²SCAN, unlike the real metal; the moments lower that metal by about 40 meV per Y atom), antiferromagnetic bcc Cr and graphite.", "Our list of phases has no other structure of this formula, so none was compared.", "r²SCAN puts the magnetic metals Cr, Fe and Co too low in energy beside many of their compounds, so one that has been made can seem unstable, most of all where that element is among its competing phases. In our tests, the formation energies of CoSb, Co₂P, Zr₂Co, HfCo₂, FeGe, FeSi and Cr₃Si lay about 0.1 to 0.2 eV per atom above measured ones, but those of Pt's alloys with Cr or Fe (CrPt₃, FePt, FePt₃ and Fe₃Pt) lay about as far below.", "r²SCAN can give a metal moments that are too large, or that the real one lacks, and can choose the wrong order."], "structure": {"origin_choice": 2, "cell": {"a": 6.462, "b": 8.605, "c": 8.746}, "sites": [["Y", "8a", 0.125, 0.125, 0.125], ["Cr", "16g", 0.125, 0.125, 0.4919], ["C", "16f", 0.125, 0.4194, 0.125]], "relaxed_in": "r²SCAN", "before_relaxation": {"source": "a guess, made by putting other elements into a structure that a learned potential had relaxed, and scaling its cell", "space_group": "Fddd", "origin_choice": 2, "cell": {"a": 6.571, "b": 8.498, "c": 8.637}, "sites": [["Y", "8a", 0.125, 0.125, 0.125], ["Cr", "16g", 0.125, 0.125, 0.4901], ["C", "16f", 0.125, 0.4158, 0.125]]}}, "values": {"formation_energy_eV_per_atom": -0.21, "energy_above_hull_meV_per_atom": 48, "cohesive_energy_eV_per_atom": 5.47, "band_gap_eV": 0.0, "states_at_fermi_level_per_eV_per_atom": 0.37, "unenhanced_sommerfeld_coefficient_mJ_per_K2_per_mol_of_atoms": 0.87, "density_g_per_cm3": 5.92, "volume_Å3_per_atom": 12.16, "magnetic_order": "antiferromagnetic", "kind_of_order_is_decided_in_this_method": true, "net_moment_μB_per_formula_unit": 0.0, "dimensions_of_bonding": 3, "is_polar": false, "nearest_neighbours_Å": {"Cr–C": 1.95, "Y–C": 2.53}, "neighbours": {"Y": "6 C (2 at 2.53 and 4 at 2.75 Å), 10 Cr (4 at 2.88, 2 at 3.21 and 4 at 3.43 Å) and 4 Y at 3.47 Å [YC₆ octahedron, angles 74 to 108°]", "Cr": "4 C (2 at 1.95 and 2 at 2.12 Å), 3 Cr (1 at 2.33 and 2 at 2.69 Å) and 3 Y (2 at 2.88 and 1 at 3.21 Å) [CrC₄ tetrahedron, angles 97 to 117°]", "C": "4 Cr (2 at 1.95 and 2 at 2.12 Å) and 3 Y (1 at 2.53 and 2 at 2.75 Å)"}, "lowest_mixture_of_other_formulas": [{"formula": "Y2Cr2C3", "space_group": "C2/m", "share_of_atoms": 0.56, "formation_energy_eV_per_atom": -0.346, "structure_is_from": "the Materials Project"}, {"formula": "YCr4C4", "space_group": "I4/m", "share_of_atoms": 0.36, "formation_energy_eV_per_atom": -0.18, "structure_is_by_analogy": true}, {"formula": "Cr", "share_of_atoms": 0.08}], "energy_above_that_mixture_meV_per_atom": 48}, "notes_on_the_results": {"notes": ["Through its 6 C, Y shares edges with 4 Y and 6 Cr, and corners with 4 Y (Y–C–Y 164°) and 12 Cr. Through its 4 C, Cr shares edges with 3 Y and 3 Cr, and corners with 6 Y and 6 Cr (Cr–C–Cr 117 to 157°)."]}, "run_times": {"relaxation_and_ground_state": ["The learned potential PET-OMat, first guess at the structure, which DFT may not use (10 atoms): 8 s on 4 vCPUs (AMD EPYC).", "r²SCAN single point, 8 runs (10 atoms): from 13 s (72 k-points, spin-polarised) to 28 s (7×7×7 k-mesh, spin-polarised, light settings) on 4 vCPUs (AMD EPYC), summing to 2.7 min.", "r²SCAN single point, 11 runs (spin-polarised): from 10 s (10 atoms, 7×7×7 k-mesh, light settings) to 30 s (20 atoms, 192 k-points, light settings) on 16 vCPUs (AMD EPYC), summing to 3.3 min.", "r²SCAN relaxation, 4 runs (spin-polarised): from 20 s (10 atoms, 288 k-points, 7 steps) to 35 s (20 atoms, 144 k-points, 6 steps) on 16 vCPUs (AMD EPYC), summing to 1.8 min.", "r²SCAN single point, 2 runs (spin-polarised, light settings): 18 s (10 atoms, 384 k-points) and 33 s (20 atoms, 192 k-points) on 16 vCPUs (AMD EPYC).", "r²SCAN single point (10 atoms, 384 k-points, spin-polarised, light settings): 4.9 min on 4 vCPUs (AMD EPYC).", "r²SCAN single point with band energies (10 atoms, 9×9×9 k-mesh, bands at 280 k-points, spin-polarised): 28 s on 16 vCPUs (AMD EPYC).", "Together these used 2.2 vCPU-hours."]}}